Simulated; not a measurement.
{"step": "MoO2Br* → MoO2* + Br*", "face": "tetragonal MoSi₂(112)", "about": "Part of a network of reactions for the thermal atomic layer deposition of MoSi2 on itself. The slab was cut from the crystal at rev-vdW-DF2's lattice (a = 3.215, c = 7.867 Å), and is 8.3 Å thick, with its lowest 57% of atoms held and Si outermost. In rev-vdW-DF2 it had the lowest surface energy of 19 endings of 9 low-index faces that aren't polar, each in its smallest cell, at chemical potentials midway between those of the film's equilibria with its two neighbouring solids. In rev-vdW-DF2's tests of this slab with Cl, CO and an adatom, a finer k-mesh than the energies' moved an energy of adsorption by up to 0.02 eV (1.8%), a wider cell (where the site was the same) by 0.03 eV (2.3%), and more held layers by 0.09 eV (7.4%), where the percentages are of those energies' mean size. Its outer atoms shift off their symmetric places, in patterns that lie within 0.02 eV a cell of one another. The film is taken to be this form of the crystal, though it may grow in another, or be amorphous.", "method": "Plane-wave PAW DFT in our DFT code. rev-vdW-DF2 made the structures and vibrations, from starts that learned potentials proposed, and r²SCAN+rVV10, optB88-vdW and RPBE are single points on those structures. optB88-vdW is close kin to rev-vdW-DF2, so their agreement shows little, and RPBE has no dispersion, so it binds large fragments too weakly. A star marks what is adsorbed. Each fragment is alone in its cell on a clean face, where a film that grows is crowded and rough. Energies are electronic, with no zero-point energy unless they say so. The slab is Mo24Si60, with its lowest 48 atoms held, in a cell of 1.24 nm² by 25 Å, with a dipole correction. Its k-mesh is 2×2 shifted for structures and 3×3 for energies, which are extrapolated from a Gaussian smearing of 0.2 eV. Each energy had a search for lower electronic states. rev-vdW-DF2's also tested for a magnet, and the other methods have spin only where it found one. Wavenumbers are with the slab held still, so by the reduced mass the stretch of a bond to one of its atoms is too low, by up to about half where that atom is much the lighter. Reactants and products are each at their lowest found, and apart, from runs that aren't among those timed here. Atoms count as bonded within 1.22 times the sum of their covalent radii plus 0.1 Å, and hollows of different stacking aren't told apart.", "search": "The learned potential PET-MAD began 18 scans and 40 guesses with the bonds half made, and refined the lowest, which it also tried at 24 other places. Another learned potential climbed from 32 copies of the lowest tops. DFT tried 5 of the lowest paths, and a lower one may exist. Moves between sites and conformers are taken to be faster than the step. One calculator jumped between all these structures, which is the likely cause of any warning on its trajectory's energy.", "known_errors": ["Against 15 barriers of small molecules on Ru, Rh, Ir and NiAl, derived from measurements (three are those of functionals that match molecular beams, one of them RPBE), the mean absolute error was 0.41 eV (46% of the mean size) in rev-vdW-DF2, 0.50 (55%) in r²SCAN+rVV10, 0.35 (39%) in optB88-vdW and 0.16 (18%) in RPBE. On average rev-vdW-DF2 put the 7 from the gas 0.56 eV (77%) too low, the 5 splittings on the surface 0.29 eV (31%) too low and the 3 recombinations 0.28 eV (22%) too high. In rev-vdW-DF2, 29 differences between them of over 0.2 eV (0.87 on average) were 58% off, and 86% had the right sign. So rev-vdW-DF2 missed our pass mark (0.2 eV and 25%, with differences under 50% off and 85% right in sign). RPBE met it. Trends between faces are barely tested. No measured case had a halogen, a precursor or a large ligand, or was on Mo or a silicide.", "In all 26 whole reactions that were checked against tabulated enthalpies (of metal halides, carbonyls and RuO₄), all four methods put the way from the gaseous precursor to the film too far uphill, by a mean 1.6 to 1.9 eV a molecule (47% to 57% of the mean size). Their spread doesn't show this error, and how it's shared among the steps is unknown.", "A random 162 steps were searched again on PET-MAD alone, about three times as hard and from another seed. In rev-vdW-DF2 its top was over 0.1 eV lower (about 14% of a typical barrier) in 24, and that much higher in 11. Only 10 of the lower ones were converged saddles that lead to the products, and those were at most 0.5 eV lower.", "As a test of the program alone, VASP made r²SCAN+rVV10 single points on the same structures for 1099 steps of smaller fragments without spin. Its barriers differed from our DFT code's by a mean 0.004 eV (0.6% of their mean size), and by at most 0.03."], "outcome": "The top is a saddle that was converged on DFT's forces, with a negative curvature along its mode. DFT relaxations from its two sides gave the structures before and after it. Those could stop at 0.05 eV/Å, so either may be a shelf and no true minimum.", "top_above_the_reactants_eV": {"rev-vdW-DF2": 0.18, "r²SCAN+rVV10": 0.23, "optB88-vdW": 0.2, "RPBE": 0.19, "range": "0.05 eV, 25% of their mean size (0.05 eV without RPBE)"}, "reaction_energy_eV": {"rev-vdW-DF2": -0.18, "r²SCAN+rVV10": -0.31, "optB88-vdW": -0.18, "RPBE": -0.35, "range": "0.17 eV, 67% of their mean size (0.13 eV without RPBE)", "signs": "agree"}, "rates": {"about": "By transition-state theory, at kT/h over the highest in free energy of the top and the two sides, with no tunnelling, diffusion or count of equivalent paths. Where two fragments meet, a constant is per site, and is to be multiplied by both coverages. The adsorbate's atoms vibrate harmonically on a rigid slab, with imaginary modes and those under 50 cm⁻¹ raised to that, which understates the entropy of what is loosely bound.", "°C": [200, 300, 400], "forward": {"rev-vdW-DF2_zero_point_change_to_the_top_eV": -0.01, "rev-vdW-DF2_prefactor_over_the_top_at_300_°C_per_s": "1.9e+12", "log10_rate_constant_per_s": {"rev-vdW-DF2": [10.4, 10.7, 11.0], "r²SCAN+rVV10": [9.9, 10.3, 10.6], "optB88-vdW": [10.3, 10.6, 10.9], "RPBE": [10.3, 10.7, 10.9], "range": [0.5, 0.4, 0.4], "range_without_RPBE": [0.5, 0.4, 0.4]}}, "backward": {"rev-vdW-DF2_zero_point_change_to_the_top_eV": 0.0, "rev-vdW-DF2_prefactor_over_the_top_at_300_°C_per_s": "1.5e+12", "log10_rate_constant_per_s": {"rev-vdW-DF2": [8.3, 8.9, 9.4], "r²SCAN+rVV10": [6.4, 7.4, 8.1], "optB88-vdW": [8.2, 8.9, 9.4], "RPBE": [6.4, 7.4, 8.1], "range": [1.9, 1.5, 1.3], "range_without_RPBE": [1.9, 1.5, 1.3]}}}, "in_rev-vdW-DF2": {"apart": {"MoO2Br*": "Mo to 2 Mo and 5 Si; O to 1 Si (×2)", "MoO2*": "Mo to 2 Mo and 5 Si; O to 1 Si (×2)", "Br*": "Br to 1 Si"}, "along_the_path": {"before": {"eV_against_the_top_on_the_structures_mesh": -0.17, "parting_Mo1–Br2_Å": 2.53, "bonded": "Mo to 2 Mo and 5 Si; O to 1 Si (×2)"}, "top": {"eV_against_the_top_on_the_structures_mesh": 0.0, "parting_Mo1–Br2_Å": 2.94, "bonded": "Mo to 2 Mo and 5 Si; Br to 1 Si; O to 1 Si (×2)"}, "after": {"eV_against_the_top_on_the_structures_mesh": -0.3, "parting_Mo1–Br2_Å": 4.5, "bonded": "Mo to 2 Mo and 5 Si; Br to 1 Si; O to 1 Si (×2)"}}, "at_the_top": {"bonds_to_the_slab_Å": {"Mo1–Si(s)": [2.57, 2.58, 2.69, 2.79, 2.92], "Mo1–Mo(s)": [3.18, 3.35], "Br2–Si(s)": [2.65], "O3–Si(s)": [1.67], "O4–Si(s)": [1.71]}, "own_bonds_Å": {"Mo1–Br2": 2.94, "Mo1–O3": 1.96, "Mo1–O4": 1.91}, "bader_charge_e": -1.92, "bader_charges_e": {"Mo1": 1.16, "Br2": -0.48, "O3": -1.32, "O4": -1.28}, "work_function_eV": {"clean": 4.58, "with_it": 5.03}, "d_band_centre_of_the_bonded_atoms_when_clean_eV": -0.28, "largest_move_of_a_slab_atom_Å": 0.48, "wavenumbers_cm-1": "46i 50 115 124 140 191 216 264 511 513 564 621", "structure_Å": "Mo1 0.00 0.00 0.87; Br2 0.83 2.38 2.37; O3 -1.72 0.66 1.51; O4 0.74 -1.66 1.46; Si(s) 0.03 -0.13 -1.71; Mo(s) -0.72 2.29 -1.22; Mo(s) 2.49 -0.89 -1.19; Si(s) -1.60 -1.72 -0.46; Si(s) 1.65 1.44 -0.46; Si(s) -2.51 0.93 0.06; Si(s) 1.06 -2.60 0.07; Si(s) 1.08 3.73 0.10"}}, "doubts": ["Some of these results are doubtful; see the notes after them."], "notes_on_the_results": {"doubts": ["MoO2Br* moves distant atoms of the slab by up to 0.41 Å, so its energy may include a change of the face itself."]}, "run_times": ["a search for a fragment's poses with the learned potential PET-MAD (88 atoms): 773 s on 16 vCPUs (AMD EPYC).", "a search for a step's saddles with the learned potential PET-MAD (88 atoms): 945 s on 16 vCPUs (AMD EPYC).", "rev-vdW-DF2 search for a saddle and its ends in our DFT code, with the learned potential PET-MAD choosing the steps, 2 runs (88 atoms): 539 to 1,960 s each on 16 vCPUs (AMD EPYC).", "rev-vdW-DF2 relaxation of a slab in our DFT code (84 atoms): 23 s on 16 vCPUs (AMD EPYC).", "rev-vdW-DF2 single point on a slab in our DFT code, with a search for lower electronic states, 3 runs (84 to 88 atoms): 16 to 293 s each on 16 vCPUs (AMD EPYC).", "r²SCAN+rVV10 single point on a slab in our DFT code, with a search for lower electronic states, 2 runs (84 to 88 atoms): 92 to 129 s each on 16 vCPUs (AMD EPYC).", "optB88-vdW single point on a slab in our DFT code, with a search for lower electronic states, 2 runs (84 to 88 atoms): 29 to 56 s each on 16 vCPUs (AMD EPYC).", "RPBE single point on a slab in our DFT code, with a search for lower electronic states, 2 runs (84 to 88 atoms): 41 to 43 s each on 16 vCPUs (AMD EPYC).", "searches for saddles and their ends with a learned potential, and not DFT (88 atoms): 20 s on one shared H100.", "rev-vdW-DF2 force constants of an adsorbate by finite differences in our DFT code (88 atoms): 460 s on 16 vCPUs (AMD EPYC)."]}